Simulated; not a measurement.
{"formula": "ZnO", "space_group": "P6_3mc", "property": "the optical frequencies, with the atoms that move in each", "method": {"name": "lattice dynamics at Γ, starting from the crystal as relaxed in rVV10", "program": "VASP 6.6.1", "run_in": "rVV10", "as_run": ["VASP calculated the vibrations at Γ from displacements in rVV10, for the relaxed crystal."], "in_general": "The harmonic frequencies at the zone centre of the primitive cell are calculated in the ground state's own method and magnetic order, for a metal or an insulator. They leave out the longitudinal shift, anharmonicity and the rest of the zone, so they can't show that a crystal is stable. Against 15 or more crystals' measurements, r²SCAN's and HSE06's highest frequency was typically 2 or 3% off, more if soft. Our DFT code gives the force constants, or VASP the forces on displaced atoms, from which our own scripts take them. The scripts impose the crystal's symmetry and the acoustic sum rule, and find the modes."}, "notes": ["VASP calculated the vibrations at Γ from displacements in rVV10, for the relaxed crystal."], "values": {"lowest_optical_vibration_at_Γ_in_cm⁻¹": 89, "highest_vibration_at_Γ_without_the_longitudinal_shift_in_cm⁻¹": 512}, "structure": {"cell": {"a": 3.286, "c": 5.318}, "sites": [["Zn", "2b", "1/3", "2/3", 0], ["O", "2b", "1/3", "2/3", 0.3782]], "relaxed_in": "rVV10", "starting_structure": "a measured one from the Crystallography Open Database"}, "notes_on_the_results": {"notes": ["Optical vibrations at Γ in cm⁻¹, each with the element that has the largest share of its kinetic energy: 89 (×2, 86% Zn), 249 (99% Zn), 353 (80% O), 371 (×2, 80% O), 402 (×2, 86% O), 512 (99% O). In a polar crystal these are the transverse frequencies.", "Each element's frequency in cm⁻¹, if one of its atoms moved in every primitive cell, all in step, with the other atoms held, as a root mean square over sites and directions: Zn 184 and O 379. That leaves out the forces between an atom and its own copies, the nearest 3.3 Å away, so an atom that moved alone could be far faster. The root mean square of all the frequencies at Γ, with the three acoustic ones as zero, is 298 cm⁻¹."]}, "run_times": {"this_calculation": ["VASP, rVV10 forces in one displaced cell for Γ phonons, 4 runs (4 atoms, 847 k-points): 63 to 80 s each on 16 vCPUs, summing to 4.8 min."]}}